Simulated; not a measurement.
{"formula": "La6SiP4", "space_group": "Cmcm", "property": "surface energy and work function", "of": {"face": "(0 0 1)", "termination": "half a plane of LaSi, with La at 1.84 Å beneath it as cut"}, "method": {"name": "r²SCAN+rVV10 on a slab", "program": "dft", "known_error": "In our r²SCAN tests on four faces of Fe and Ni, work functions were 0.25 to 1.0 eV too low, and Fe's mean surface energy matched measurement; other magnets' are untested."}, "notes": ["The slab was started in the crystal's magnetic order, and no other was tried at the face.", "The surface stress is rough: in our test on one face of a metal, it went from 0.8 to 1.9 N/m with the mesh and the thickness.", "The cut leaves half of one plane on each side, and a face that ends in a whole plane can have very different values.", "The cut breaks 6.7 La–Si (3.24 Å), 3.4 La–La (3.68 Å) and 3.4 La–P (2.93 Å) bonds per nm², besides 3.4 La–Si (3.92 Å) contacts, for the two new faces together.", "The slab is bare and stoichiometric. A learned potential (PET-OMat) chose its cut and starting positions, from which r²SCAN+rVV10 relaxed it. A reconstruction may have been missed, and no other thickness was tried."], "caution": "The crystal's structure or ground state is in some doubt; see the notes after the results.", "values": {"surface_energy_J_per_m2": 0.97, "work_function_eV": 2.97, "tensile_surface_stress_averaged_over_directions_N_per_m": 0.1, "outer_atoms_move_out_from_slab_middle_A": {"La": -0.05, "Si": -0.72}}, "structure": {"cell": {"a": 4.266, "b": 13.978, "c": 21.474}, "sites": [["La", "4a", 0, 0, 0], ["La", "4c", 0, 0.1813, 0.25], ["La", "8f", 0, 0.2751, 0.5828], ["La", "8f", 0, 0.4528, 0.1644], ["Si", "4c", 0, 0.8374, 0.25], ["P", "8f", 0, 0.0896, 0.1273], ["P", "8f", 0, 0.3623, 0.0431]], "relaxed_in": "r²SCAN+rVV10", "starting_structure": "a calculated one from the Alexandria database", "slab": {"atoms": 44, "thickness_A": 21.5, "surface_cell": {"a": 4.27, "b": 13.98, "gamma": 90.0}}}, "ground_state": {"method": "r²SCAN+rVV10", "program": "dft", "energy_above_hull_meV_per_atom": 3, "magnetic_order": "ferromagnetic", "kind_of_order_is_decided_in_this_method": false}, "notes_on_the_results": {"notes": ["Another cut of this face gives 0.94 J/m², as the mean of its two sides.", "The remaining notes are on the crystal's structure and ground state.", "The magnetic order is undecided, since a rougher run with opposed spins, which are slight within the atomic spheres, ended near or below parallel spins and wasn't followed up. DFT often gives a metal weak moments that the real one lacks, so this one's may not be real."]}, "run_times": {"this_property": ["The learned potential PET-OMat, first guess at the structure, which DFT may not use (22 atoms): 12 s on 4 vCPUs (AMD EPYC).", "The learned potential PET-OMat, screening and relaxations of candidate slabs, 4 runs: from 7 s (at most 96 atoms) to 5.3 min (at most 96 atoms, 13 faces) on 16 vCPUs, summing to 9.4 min.", "r²SCAN+rVV10 relaxation in a fixed cell, 3 runs (spin-polarised, cell with vacuum): from 3.8 min (22 atoms, 45 k-points, 5 steps) to 8.7 min (44 atoms, 27 k-points, 5 steps) on 16 vCPUs (Intel Xeon), summing to 19 min.", "r²SCAN+rVV10 relaxation in a fixed cell (110 atoms, 6 k-points, spin-polarised, cell with vacuum, 6 steps): 2.9 min on 32 vCPUs (AMD EPYC).", "r²SCAN+rVV10 single point, 8 runs (spin-polarised): from 4.7 min (22 atoms, 416 k-points) to 10 min (22 atoms, 372 k-points) on 16 vCPUs (Intel Xeon), summing to 59 min.", "Together these used 25 vCPU-hours.", "These runs were for 4 cuts of its faces together."]}}